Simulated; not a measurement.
{"formula": "TaNb3V", "space_group": "C2/m", "property": "orbital make-up of the electronic states", "method": {"name": "r²SCAN, with Löwdin's projections of the states", "program": "our DFT code", "known_error": "In our tests on 61 crystals, our DFT code and VASP agreed within 0.05 eV on a centre and 1 point on a share nine times in ten, but another choice of orbitals often changes a share by 10 to 60% of itself, and typically moves a centre by 0.1 eV, or by 0.3 for an early metal's d and 0.7 for a metal's p."}, "notes": ["Our DFT code projects the states on free atoms' orbitals, made orthogonal by Löwdin's method, and our own script averages over energy, so counts and shares are approximate.", "A shell's centre is the mean energy of the middle 80% of its filled states, over all its element's atoms, and its marks are the means around their 10% and 90% points. Its count includes its share of the bonds, so a formally empty shell has one too.", "Energies are from the Fermi level, and states are counted down to −17 eV. A shell may have gaps between its marks, so its centre is a mean and needn't be a level. Weight in a distant band can pull a mark far out, and the centre too.", "Densities of states are of both spins, and are converged to about 5%, except beside narrow peaks and in dips. Those at the Fermi level are averaged over about 0.1 eV, so beside a steep edge they take in its tail.", "The rest of the states lies in shells that aren't named, such as most elements' outer s, or in no orbital, as between the atoms. Most metals' empty p shells aren't projected on, so their neighbours' counts and shares take in part of that weight.", "These states are calculated without spin–orbit coupling, which would split Ta 5d.", "The remaining notes are on the crystal's structure and ground state.", "r²SCAN can give a metal moments that are too large, or that the real one lacks, and can choose the wrong order."], "values": {"filled_shells": {"Ta 5d": {"electrons_per_atom": 3.9, "centre_eV": -1.76, "lower_mark_eV": -3.5, "upper_mark_eV": -0.4}, "Nb 4d": {"electrons_per_atom": 4.3, "centre_eV": -1.77, "lower_mark_eV": -3.5, "upper_mark_eV": -0.4}, "V 3d": {"electrons_per_atom": 3.8, "centre_eV": -1.48, "lower_mark_eV": -2.9, "upper_mark_eV": -0.4}}, "states_at_the_fermi_level_per_eV_per_atom": 1.07, "mean_states_per_eV_per_atom_in_ranges_from_the_fermi_level": {"−1.5 to 0 eV": 1.44, "−0.3 to 0 eV": 1.22, "0 to 0.3 eV": 1.09, "0 to 1.5 eV": 0.7}, "shares_at_the_fermi_level_percent": {"Nb 4d": 52, "Ta 5d": 17, "V 3d": 16, "the rest": 15}, "states_at_the_fermi_level_per_eV_per_atom_of_its_element": {"Ta 5d": 0.91, "Nb 4d": 0.92, "V 3d": 0.87}}, "structure": {"cell": {"a": 9.701, "b": 4.652, "c": 8.019, "beta": 106.32}, "sites": [["Ta", "4i", 0.1525, 0, 0.05], ["Nb", "4i", 0.0545, 0, 0.355], ["Nb", "4i", 0.2489, 0, 0.7405], ["Nb", "4i", 0.4517, 0, 0.1535], ["V", "4i", 0.3498, 0, 0.4482]], "relaxed_in": "r²SCAN", "starting_structure": "a calculated one from the Alexandria database"}, "ground_state": {"method": "r²SCAN", "program": "our DFT code", "energy_above_hull_meV_per_atom": 66, "magnetic_order": "antiferromagnetic"}, "notes_on_the_results": {"notes": ["Within 1.5 eV of the Fermi level the density of states, per eV and atom and averaged over about 0.1 eV, is highest (1.80) at −1.40 eV. It stays above half of that from −1.93 to +0.42 eV, which reaches beyond those 1.5 eV. Within 1.5 eV of the Fermi level it is lowest (0.46) at +1.00 eV."]}, "run_times": {"this_property": ["Our DFT code, r²SCAN single point with density of states (10 atoms, 405 k-points, 2,304-point k-mesh for the density of states, spin-polarised): 4.8 min on 16 vCPUs (Intel Xeon)."]}}